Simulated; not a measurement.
{"formula": "W4PCl11", "space_group": "P1", "property": "band gap and magnetic moments under pressure", "method": {"name": "r²SCAN+U+rVV10 (U = 3 eV on W), from cells of slightly less and more volume with the shape and atoms relaxed, at 0 K", "program": "dft", "known_error": "In our tests of r²SCAN on nine mostly stiff crystals without moments, the gap's dE/d ln V was on average 1.0 eV from the measured one and its dE/dP 7 meV per GPa, though a soft crystal's error per GPa can be many times that, and those tests say nothing of a magnet's slopes."}, "notes": ["Its molecules, chains or layers are only weakly bound to one another, so the modulus, and any slope per GPa, is rough.", "The slopes leave out spin–orbit coupling, which can change them.", "The remaining notes are on the crystal's structure and ground state.", "The magnetic orders were compared without spin–orbit coupling, which is strong on W, and can change which is lowest.", "r²SCAN+U+rVV10 can choose the wrong magnetic order, or give one to a crystal that really has none.", "With a U, an order of the d orbitals can distort a crystal far more than it really does."], "caution": "The crystal's structure or ground state is in some doubt; see the notes after the results.", "values": {"gap_slope_with_pressure_meV_per_GPa": -121, "gap_slope_with_log_volume_eV": 1.91, "least_direct_gap_slope_with_log_volume_eV": 1.82, "log_moment_slope_with_log_volume": 0.26, "hydrostatic_bulk_modulus_GPa": 15.8}, "structure": {"cell": {"a": 8.303, "b": 8.381, "c": 11.746, "alpha": 85.38, "beta": 85.39, "gamma": 78.63}, "sites": [["W", "1a", 0, 0, 0], ["W", "1a", 0.0026, 0.9951, 0.7504], ["W", "1a", 0.2446, 0.9053, 0.2444], ["W", "1a", 0.2574, 0.8904, 0.4873], ["W", "1a", 0.5747, 0.5735, 0.4886], ["W", "1a", 0.5844, 0.5601, 0.2455], ["W", "1a", 0.6728, 0.3253, 0.7499], ["W", "1a", 0.6778, 0.321, 0.0007], ["P", "1a", 0.3234, 0.653, 0.3714], ["P", "1a", 0.9246, 0.2457, 0.8618], ["Cl", "1a", 0.011, 0.9929, 0.3808], ["Cl", "1a", 0.0834, 0.7594, 0.1354], ["Cl", "1a", 0.0838, 0.4039, 0.8457], ["Cl", "1a", 0.089, 0.7542, 0.6321], ["Cl", "1a", 0.1668, 0.1433, 0.1053], ["Cl", "1a", 0.1692, 0.1322, 0.6062], ["Cl", "1a", 0.1725, 0.4861, 0.3891], ["Cl", "1a", 0.2394, 0.8994, 0.8683], ["Cl", "1a", 0.3993, 0.0607, 0.3495], ["Cl", "1a", 0.4288, 0.4127, 0.6321], ["Cl", "1a", 0.4349, 0.4031, 0.1369], ["Cl", "1a", 0.4904, 0.8056, 0.1174], ["Cl", "1a", 0.4983, 0.8144, 0.602], ["Cl", "1a", 0.5157, 0.1742, 0.8933], ["Cl", "1a", 0.5777, 0.5589, 0.8691], ["Cl", "1a", 0.6778, 0.3284, 0.3809], ["Cl", "1a", 0.7426, 0.7159, 0.3486], ["Cl", "1a", 0.7587, 0.0831, 0.6368], ["Cl", "1a", 0.7606, 0.0829, 0.1347], ["Cl", "1a", 0.8162, 0.4891, 0.6074], ["Cl", "1a", 0.824, 0.4846, 0.1064], ["Cl", "1a", 0.8504, 0.8391, 0.8939]], "relaxed_in": "r²SCAN+U+rVV10 (U = 3 eV on W)", "starting_structure": "a calculated one from the Materials Project"}, "ground_state": {"method": "r²SCAN+U+rVV10", "program": "dft", "energy_above_hull_meV_per_atom": 94, "band_gap_eV": 1.96, "band_gap_with_spin_orbit_eV": 1.88, "magnetic_order": "antiferromagnetic"}, "notes_on_the_results": {"notes": ["With 2% less and more volume (steps of 0.02 in ln V), and the shape and atoms relaxed, in the same magnetic order, the pressure changes by +0.35 and −0.29 GPa, which is a bulk modulus of 15.8 GPa. Each 1% of volume changes a by 0.48%, b by 0.40% and c by 0.20%, and the angles too.", "The r²SCAN+U+rVV10 gap changes by −39 meV when squeezed and by +37 meV when stretched, so dE/d ln V is 1.91 eV and dE/dP is −120.7 meV per GPa.", "The least direct gap changes by −37 meV when squeezed and by +36 meV when stretched, so its dE/d ln V is 1.82 eV and its dE/dP is −114.7 meV per GPa.", "The integral of the spin density's size, which is 0.66 μB per atom, changes by −0.54% when squeezed and by +0.51% when stretched, so d ln m/d ln V is 0.26.", "The remaining notes are on the crystal's structure and ground state.", "The crystal's structure is within 0.1 Å of space group Cm.", "The crystal's relaxation began in space group C2/m with 32 atoms in the primitive cell, and didn't keep that symmetry.", "Another structure of this formula, one from the Materials Project in space group Cmcm, lies 16 meV per atom below the crystal.", "Another structure of this formula, one from the Materials Project in space group C2/m, lies 14 meV per atom below the crystal.", "The lowest calculated mixture of competing phases rests on the fitted energy of W, with which that metal's compounds are usually off by 0.1 eV for each of its atoms, and seldom by over 0.3. Alloys and other metal-rich compounds of W are left out in r²SCAN+U+rVV10, and one of them might lower the mixture.", "A U works against bonds between atoms of Mo or W, and favours moments in their place. In this crystal, atoms of Mo or W have moments, and their polyhedra share edges or faces. Not all such neighbours really bond. But if these do, their moments, their couplings and the gap may be false, and a form with shorter bonds may be more stable.", "The gap in r²SCAN+U+rVV10 may be too narrow, but a U on Mo or W can also open a gap in a crystal that is really a metal."]}, "run_times": {"this_property": ["r²SCAN+U+rVV10 relaxation in a fixed cell, 11 runs (64 atoms, 30 k-points, spin-polarised): from 2.2 min (1 step) to 9.1 min (7 steps) on 16 vCPUs (AMD EPYC), summing to 57 min.", "r²SCAN+U+rVV10 single point with band energies, 3 runs (64 atoms, 30 k-points, bands at 20 k-points, spin-polarised): 2.2 to 2.8 min each on 16 vCPUs (AMD EPYC), summing to 7.7 min.", "Together these used 17 vCPU-hours."]}}